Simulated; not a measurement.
{"formula": "Rb2RuF8", "space_group": "C2/m", "property": "band gap", "method": {"name": "HSE06, without phonons or spin–orbit coupling", "program": "dft", "known_error": "In our one test on a magnet of a 4d or 5d metal HSE06's gap was about 2 eV wider than the measured one, and in 44 magnetic insulators of 3d metals it missed by 0.7 eV on average."}, "notes": ["Whether the gap is direct is judged in the zone of the magnetic cell, which is twice as large as the crystal's primitive cell and folds its bands.", "Excitations within a partly filled d shell can absorb light far below this gap.", "The remaining notes are on the crystal's structure and ground state.", "r²SCAN can choose the wrong magnetic order, or give one to a crystal that really has none."], "caution": "The crystal's structure or ground state is in some doubt; see the notes after the results.", "structure": {"cell": {"a": 11.521, "b": 8.273, "c": 5.053, "beta": 113.43}, "sites": [["Rb", "4i", 0.3269, 0, 0.6994], ["Ru", "2a", 0, 0, 0], ["F", "4i", 0.0983, 0, 0.7841], ["F", "4i", 0.4339, 0, 0.3017], ["F", "8j", 0.1064, 0.159, 0.2382]], "relaxed_in": "r²SCAN", "starting_structure": "a calculated one from the Alexandria database"}, "values": {"band_gap_eV": 3.5, "gap_type": "direct", "least_direct_gap_eV": 3.5}, "ground_state": {"method": "r²SCAN", "program": "dft", "energy_above_hull_meV_per_atom": 43, "band_gap_eV": 2.03, "magnetic_order": "ferrimagnetic", "kind_of_order_is_decided_in_this_method": false}, "notes_on_the_results": {"notes": ["Both edges belong to the minority spin.", "The remaining notes are on the crystal's structure and ground state.", "The magnetic order is undecided, since the lowest states are too close to rank with confidence.", "The ground state leaves out spin–orbit coupling, which is strong on Ru, and can change or remove the moments, and with them the order and any gap."]}, "run_times": {"this_property": ["HSE06 single point with band energies (22 atoms, 18 k-points, bands at 7 k-points, spin-polarised): 95 s on 16 vCPUs (Intel Xeon).", "PBEsol+U single point (22 atoms, 8 k-points, spin-polarised): 25 s on 4 vCPUs (Intel Xeon).", "PBEsol+U single point (22 atoms, 8 k-points, spin-polarised): 21 s on 16 vCPUs (Intel Xeon).", "HSE06 single point with band energies, 2 runs (22 atoms, 18 k-points, bands at 7 k-points, spin-polarised): 6.6 to 14 min each on 16 vCPUs (Intel Xeon).", "PBEsol+U search for the lowest filling of the orbitals (22 atoms, 8 k-points, spin-polarised, light settings): 22 s on 4 vCPUs (Intel Xeon).", "Together these used 6.0 vCPU-hours."]}}